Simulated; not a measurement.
{"series": "Capture at the levels of F_O–Y_Hf in monoclinic HfO₂", "what_changes": "the charge", "about": "These values are gathered from the members' own records, and the series may have further members that aren't given here. A pair of members is compared in the methods that have both. The methods disagree on it if two put it in opposite orders, each by more than any stated margin, and it's otherwise too close to tell if one is within that margin. Signs are counted likewise. A percentage is null where the mean size is within the margin. Agreement between methods doesn't show that they're right.", "quantities": [{"quantity": "the level above the valence band, in eV", "methods_and_checks": ["DFT, in supercells of 120 to 224 sites, with the screened hybrid HSE06, r²SCAN with 1/ε∞ of exact exchange (DD-r²SCAN), the middle-range hybrid HISS and plain r²SCAN. Each has its own band edges and its own curves, along the line between the two charges' minima. A small v is a vacancy. HSE06's levels passed their lab check, missing 55 measured ones, mostly in Si, Ge and GaN, by 0.13 eV on average (10% of the gap), while HISS's and r²SCAN's failed it. HSE06's differences within a host missed by 0.14 eV, nearly their own mean size, its only three in oxides were about 0.4 eV too shallow, and no gate oxide or silicon nitride was checked."], "members": [{"member": "(+1/0)", "note": "It lies on site 2 of O's 2 kinds (3 Hf at a mean 2.08 Å in the crystal). Its own record has further notes.", "HSE06": 0.25, "DD-r²SCAN": 0.72, "HISS": 0.75}, {"member": "(0/-1)", "note": "It lies on site 2 of O's 2 kinds (3 Hf at a mean 2.08 Å in the crystal). Its own record has further notes. It's outside the gap in r²SCAN.", "HSE06": 5.66, "DD-r²SCAN": 6.17, "HISS": 6.42, "r²SCAN": 4.78}], "agreement": {"margin": 0.03, "all methods": {"on_each_member's_sign": {"agree": 2, "disagree": 0}, "on_each_pair's_order": {"disagree": 0}}, "DD-r²SCAN against HSE06": {"on_each_member's_sign": {"agree": 2, "disagree": 0}, "on_each_pair's_order": {"disagree": 0}, "mean_difference": 0.49, "mean_absolute_difference_as_percent_of_the_mean_size": 16.6, "mean_absolute_difference_in_changes_between_members_as_percent_of_their_mean_size": 0.7}, "HISS against HSE06": {"on_each_member's_sign": {"agree": 2, "disagree": 0}, "on_each_pair's_order": {"disagree": 0}, "mean_difference": 0.63, "mean_absolute_difference_as_percent_of_the_mean_size": 21.3, "mean_absolute_difference_in_changes_between_members_as_percent_of_their_mean_size": 4.8}}}, {"quantity": "the mean of the two charges' relaxation energies, in eV", "methods_and_checks": ["DFT, in supercells of 120 to 224 sites, with the screened hybrid HSE06, r²SCAN with 1/ε∞ of exact exchange (DD-r²SCAN), the middle-range hybrid HISS and plain r²SCAN. Each has its own band edges and its own curves, along the line between the two charges' minima. A small v is a vacancy. These missed their lab check: 20 in HSE06, mostly in GaN, were too large by 0.17 eV on average (53% of their mean), as an offset and not a factor, though changes within a host were good to 28%."], "members": [{"member": "(+1/0)", "note": "It lies on site 2 of O's 2 kinds (3 Hf at a mean 2.08 Å in the crystal). Its own record has further notes. HSE06's, DD-r²SCAN's and HISS's rest on an extended curve.", "HSE06": 1.17, "DD-r²SCAN": 1.33, "HISS": 1.42}, {"member": "(0/-1)", "note": "It lies on site 2 of O's 2 kinds (3 Hf at a mean 2.08 Å in the crystal). Its own record has further notes. HSE06's, DD-r²SCAN's, HISS's and r²SCAN's rest on an extended curve.", "HSE06": 0.9, "DD-r²SCAN": 1.03, "HISS": 1.05}]}]}